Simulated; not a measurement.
{"formula": "Y6WTe2", "space_group": "P-62m", "property": "electric field gradients and quadrupole couplings", "method": {"name": "r²SCAN+rVV10", "program": "dft", "known_error": "In our tests on 74 crystals, 83 quadrupole couplings of various elements lay typically 10% from the measured ones, and within 25% four times in five, though small ones can be far off."}, "notes": ["The gradients are for atoms at rest. Vzz is the tensor's principal value of largest size. A site's number counts its element's sites in the structure's order.", "Spin–orbit coupling is left out, which can move the gradients at and beside W and Te. In our tests it moved some heavy elements' by next to nothing, and Bi's in Bi₂Se₃ by over half.", "We haven't compared a gradient at W with measurement, so the known error doesn't cover it."], "caution": "Some of these results are doubtful; see the notes after them.", "values": {"sites": {"Y1": {"Vzz_1e21_V_per_m2": -8.7, "asymmetry": 0.21}, "Y2": {"Vzz_1e21_V_per_m2": -3.93, "asymmetry": 0.27}, "W": {"Vzz_1e21_V_per_m2": 12.9, "asymmetry": 0.0}, "Te": {"Vzz_1e21_V_per_m2": -2.45, "asymmetry": 0.0, "Vzz_axis": "along c"}}}, "structure": {"cell": {"a": 8.205, "c": 4.275}, "sites": [["Y", "3f", 0.3929, 0, 0], ["Y", "3g", 0.7628, 0, 0.5], ["W", "1a", 0, 0, 0], ["Te", "2d", "1/3", "2/3", 0.5]], "relaxed_in": "r²SCAN+rVV10", "starting_structure": "a calculated one from the Open Quantum Materials Database"}, "ground_state": {"method": "r²SCAN+rVV10", "program": "dft", "energy_above_hull_meV_per_atom": 108, "magnetic_order": "none"}, "notes_on_the_results": {"notes": ["By Löwdin's projections, Te's p orbital along the axis of Vzz holds 1.53 electrons, and the two across it 1.50 each on average. These counts move charge from anions to cations, so they compare only between sites with like neighbours, and to about 0.03 electron. In our tests an imbalance of under 0.2 electron followed the gradient poorly.", "At Y1, Y2 and W, a coarser mesh of k-points may change the gradient by up to a quarter, or by 0.04 × 10²¹ V/m² where it is small."]}, "run_times": {"this_property": ["r²SCAN+rVV10 single point with electric field gradients, 2 runs (9 atoms): 11 s (960 k-points) and 20 s (1,900 k-points) on 16 vCPUs (AMD EPYC).", "r²SCAN+rVV10 single point (9 atoms, 432 k-points): 39 s on 4 vCPUs (AMD EPYC).", "Together these used 11 vCPU-minutes."]}}